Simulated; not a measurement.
{"formula": "RhPdZnIn", "space_group": "Pmmm", "property": "electric field gradients and quadrupole couplings", "method": {"name": "r²SCAN", "program": "our DFT code", "known_error": "In our tests on 74 crystals, 83 quadrupole couplings of various elements lay typically 10% from the measured ones, and within 25% four times in five, though small ones can be far off."}, "notes": ["The gradients are for atoms at rest. Vzz is the tensor's principal value of largest size. A coupling is the size of eQVzz/h, for the isotope's tabulated quadrupole moment Q (Stone, IAEA, INDC(NDS)-0833, 2021).", "Spin–orbit coupling is left out, which can move the gradients at and beside In. In our tests it moved some heavy elements' by next to nothing, and Bi's in Bi₂Se₃ by over half.", "The gradient at Pd is what is left of large parts that cancel. In our repeats of gradients over 0.3 × 10²¹ V/m² that passed our other checks, our DFT code's and VASP's sizes differed by over a quarter at 3 of 36 sites of Pd and 12 of 55 of Pt."], "caution": "Some of these results are doubtful; see the notes after them.", "structure": {"cell": {"a": 3.407, "b": 4.226, "c": 4.252}, "sites": [["Rh", "1a", 0, 0, 0], ["Pd", "1g", 0, 0.5, 0.5], ["Zn", "1d", 0.5, 0, 0.5], ["In", "1f", 0.5, 0.5, 0]], "relaxed_in": "r²SCAN", "starting_structure": "a calculated one from the Alexandria database"}, "values": {"sites": {"Rh": {"Vzz_1e21_V_per_m2": 2.64, "asymmetry": 0.65}, "Pd": {"Vzz_1e21_V_per_m2": 7.08, "asymmetry": 0.32, "isotope": "105Pd", "quadrupole_coupling_size_MHz": 113, "highest_NQR_line_MHz": 33.3}, "Zn": {"Vzz_1e21_V_per_m2": 2.45, "asymmetry": 0.56, "isotope": "67Zn", "quadrupole_coupling_size_MHz": 7.22, "highest_NQR_line_MHz": 2.05}, "In": {"Vzz_1e21_V_per_m2": 5.8, "asymmetry": 0.06, "Vzz_axis": "along c", "isotope": "115In", "quadrupole_coupling_size_MHz": 108, "highest_NQR_line_MHz": 18.1}}}, "ground_state": {"method": "r²SCAN", "program": "our DFT code", "energy_above_hull_meV_per_atom": 30, "magnetic_order": "none"}, "notes_on_the_results": {"notes": ["By Löwdin's projections, In's p orbital along the axis of Vzz holds 0.81 electrons, and the two across it 0.80 each on average. These counts move charge from anions to cations, so they compare only between sites with like neighbours, and to about 0.03 electron. In our tests an imbalance of under 0.2 electron followed the gradient poorly.", "At Rh, Pd and Zn, a coarser mesh of k-points may change the gradient by up to a quarter, or by 0.04 × 10²¹ V/m² where it is small."]}, "run_times": {"this_property": ["Our DFT code, r²SCAN single point with electric field gradients, 2 runs (4 atoms): 15 s (6,188 k-points) and 33 s (16,416 k-points) on 16 vCPUs (AMD EPYC).", "Our DFT code, r²SCAN single point (4 atoms, 3,388 k-points): 37 s on 4 vCPUs (AMD EPYC).", "Together these used 15 vCPU-minutes."]}}